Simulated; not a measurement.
{"formula": "Ti4AuSnC2", "space_group": "P-6m2", "property": "plasma frequency and Fermi velocity", "method": {"name": "r²SCAN", "program": "The DFT code and BoltzTraP2 26.3.1", "known_error": "In our tests on 28 metals, its plasma frequencies missed the measured ones by 13% in the median and were mostly too high, most of all in the magnets Fe and FeSn, at 1.7 and 2.6 times the measured."}, "notes": ["BoltzTraP2 interpolated the bands from 340 irreducible k-points. The sums over the Fermi surface are at 300 K, without spin–orbit coupling. The plasma frequency is Drude's, unscreened. All electrons are taken to have one mean free path λ, which isn't calculated. Correlations that make electrons heavier are left out."], "structure": {"cell": {"a": 3.115, "c": 13.671}, "sites": [["Ti", "2g", 0, 0, 0.3289], ["Ti", "2h", "1/3", "2/3", 0.1624], ["Au", "1a", 0, 0, 0], ["Sn", "1d", "1/3", "2/3", 0.5], ["C", "2i", "2/3", "1/3", 0.246]], "relaxed_in": "r²SCAN", "starting_structure": "a calculated one from the Open Quantum Materials Database"}, "values": {"plasma_frequency_eV": 3.08, "rms_fermi_velocity_1e5_m_per_s": 2.69, "resistivity_times_mean_free_path_1e-16_ohm_m2": 16.6, "lowest_plasma_frequency_eV": 2.25, "highest_plasma_frequency_eV": 3.42, "resistivity_times_mean_free_path_along_best_axis_1e-16_ohm_m2": 13.6, "resistivity_times_mean_free_path_along_worst_axis_1e-16_ohm_m2": 29.8}, "ground_state": {"method": "r²SCAN", "program": "dft", "energy_above_hull_meV_per_atom": 26, "magnetic_order": "none"}, "notes_on_the_results": {"notes": ["The plasma frequency is 3.42 eV in the ab plane and 2.25 along c, with a root mean square of 3.08. On their own k-mesh, these sums have 0.72 states per eV and atom at the Fermi level.", "The resistivity times λ is 13.6 × 10⁻¹⁶ Ω m² in the ab plane and 29.8 along c, with a harmonic mean of 16.6."]}, "run_times": {"this_property": ["r²SCAN single point with band energies, 2 runs (8 atoms, 507 k-points): 18 s (bands at 81 k-points) and 24 s (bands at 144 k-points) on 4 vCPUs (AMD EPYC).", "r²SCAN single point with band energies, 3 runs (8 atoms, 507 k-points): from 10 s (bands at 340 k-points) to 16 s (bands at 320 k-points) on 16 vCPUs (AMD EPYC), summing to 40 s.", "BoltzTraP2, band interpolation and Boltzmann transport, 3 runs (8 atoms, 6 bands): from 5 s (144 irreducible k-points) to 7 s (340 irreducible k-points) on 4 vCPUs (AMD EPYC), summing to 19 s.", "Together these used 15 vCPU-minutes."]}}